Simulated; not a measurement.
{"formula": "YbP", "space_group": "Fm-3m", "property": "the elastic constants, and the bulk, shear and Young's moduli, in HSE06+D3", "method": {"name": "small strains in HSE06, starting from the crystal as relaxed in HSE06+D3", "program": "dft", "run_in": "HSE06+D3", "in_general": "The crystal is relaxed in HSE06, with D3 dispersion if its ground state is in HSE06+D3 or has layers, chains or molecules, and strained slightly along each independent direction, in its magnetic order. Each cell's atoms are relaxed on a coarse k-mesh, and r²SCAN's change of stress on a fine one corrects for that, except in magnetic, correlated or nearly gapless insulators. The moduli are Hill's means at 0 K. The DFT code relaxes the crystal and each strained cell's atoms, and gives the stresses. Our own scripts combine them and fit the constants."}, "caution": "Some of these results are doubtful; see the notes after them.", "structure": {"cell": {"a": 5.475}, "sites": [["Yb", "4a", 0, 0, 0], ["P", "4b", 0.5, 0.5, 0.5]], "relaxed_in": "HSE06+D3", "starting_structure": "a calculated one from the Materials Project"}, "values": {"bulk_modulus_in_HSE06+D3_in_GPa": null, "shear_modulus_in_HSE06+D3_in_GPa": null, "Young's_modulus_in_HSE06+D3_in_GPa": null}, "notes_on_the_results": {"notes": ["There are no reliable elastic constants in HSE06+D3. A strained cell lies 82.2 meV per atom lower than it would if its stress were linear in the strain, so the stresses give no reliable elastic constants. That can happen where a strain lets an open shell's orbitals or spins settle into another state, or where the crystal is near an instability.", "A linear fit to the stresses all the same gives, in GPa, C₁₁ = 242, C₁₂ = 29.3, C₄₄ = 42.3 (atoms relaxed under strains of about 2%, averaged over magnetic domains). Hill's mean of those gives a bulk modulus of 100 GPa and a shear modulus of 61.9 GPa. These numbers may be far off, and don't count as results."]}, "run_times": {"this_calculation": ["r²SCAN+rVV10 relaxation in a fixed cell for the elastic constants, with its SCF unconverged, 3 runs (4 atoms, 5,054 k-points, spin-polarised): 2.0 to 9.6 min each on 16 vCPUs, summing to 16 min.", "r²SCAN+rVV10 relaxation in a fixed cell for the elastic constants, 10 runs (4 atoms, 5,054 k-points, spin-polarised, 1 step): 2.0 to 5.8 min each on 16 vCPUs, summing to 39 min.", "HSE06+D3 relaxation in a fixed cell for the elastic constants, 5 runs (4 atoms, 256 k-points, spin-polarised, 1 step): 95 s to 8.4 min each on 16 vCPUs, summing to 26 min.", "r²SCAN+rVV10 single point for the elastic constants, 18 runs (4 atoms, spin-polarised): from 15 s (256 k-points) to 3.1 min (567 k-points) on 4 vCPUs (AMD EPYC), summing to 29 min.", "r²SCAN+rVV10 single point for the elastic constants, 10 runs (4 atoms, 5,054 k-points, spin-polarised): 74 s to 6.3 min each on 16 vCPUs, summing to 29 min.", "HSE06+D3 single point for the elastic constants, 4 runs (4 atoms, 567 k-points, spin-polarised): 5.7 to 20 min each on 16 vCPUs, summing to 62 min.", "Together these used 48 vCPU-hours."]}}